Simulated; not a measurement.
{"formula": "Ba3CaAg2", "space_group": "C2/m", "property": "orbital make-up of the electronic states", "method": {"name": "r²SCAN, with Löwdin's projections of the states", "program": "our DFT code", "known_error": "In our tests on 61 crystals, our DFT code and VASP agreed within 0.05 eV on a centre and 1 point on a share nine times in ten, but another choice of orbitals often changes a share by 10 to 60% of itself, and typically moves a centre by 0.1 eV, or by 0.3 for an early metal's d and 0.7 for a metal's p."}, "notes": ["Our DFT code projects the states on free atoms' orbitals, made orthogonal by Löwdin's method, and our own script averages over energy, so counts and shares are approximate.", "A shell's centre is the mean energy of the middle 80% of its filled states, over all its element's atoms, and its marks are the means around their 10% and 90% points. Its count includes its share of the bonds, so a formally empty shell has one too.", "Energies are from the Fermi level, and states are counted down to −12 eV, or −17 for Ba 5p. A shell may have gaps between its marks, so its centre is a mean and needn't be a level. Weight in a distant band can pull a mark far out, and the centre too.", "Densities of states are of both spins, and are converged to about 5%, except beside narrow peaks and in dips. Those at the Fermi level are averaged over about 0.1 eV, so beside a steep edge they take in its tail.", "The rest of the states lies in shells that aren't named, such as most elements' outer s, or in no orbital, as between the atoms. Most metals' empty p shells aren't projected on, so their neighbours' counts and shares take in part of that weight.", "The empty d shells of Ba and Ca are projected on for the shares, and not for the counts.", "The d shells of Ba and Ca are wide enough to take in part of the neighbours' states, so their weight at the Fermi level can be too high.", "These states are calculated without spin–orbit coupling, which would split Ba 5p.", "The remaining notes are on the crystal's structure and ground state.", "r²SCAN can give a metal moments that are too large, or that the real one lacks, and can choose the wrong order."], "structure": {"cell": {"a": 19.661, "b": 4.727, "c": 13.439, "beta": 122.85}, "sites": [["Ba", "4i", 0.085, 0, 0.4285], ["Ba", "4i", 0.0849, 0, 0.9511], ["Ba", "4i", 0.3398, 0, 0.2554], ["Ca", "4i", 0.3303, 0, 0.7375], ["Ag", "4i", 0.2635, 0, 0.4501], ["Ag", "4i", 0.2666, 0, 0.9519]], "relaxed_in": "r²SCAN", "starting_structure": "a calculated one from the Alexandria database"}, "values": {"filled_shells": {"Ba 5p": {"electrons_per_atom": 6.0, "centre_eV": -14.61, "lower_mark_eV": -14.8, "upper_mark_eV": -14.4}, "Ag 4d": {"electrons_per_atom": 9.9, "centre_eV": -5.07, "lower_mark_eV": -5.6, "upper_mark_eV": -4.6}}, "states_at_the_fermi_level_per_eV_per_atom": 0.83, "mean_states_per_eV_per_atom_in_ranges_from_the_fermi_level": {"−1.5 to 0 eV": 0.61, "−0.3 to 0 eV": 0.75, "0 to 0.3 eV": 0.98, "0 to 1.5 eV": 1.32}, "shares_at_the_fermi_level_percent": {"Ba 5d": 60, "Ca 3d": 10, "Ag 4d": 1, "the rest": 29}, "states_at_the_fermi_level_per_eV_per_atom_of_its_element": {"Ba 5d": 0.99, "Ca 3d": 0.52, "Ag 4d": 0.024}}, "ground_state": {"method": "r²SCAN", "program": "our DFT code", "energy_above_hull_meV_per_atom": 16, "magnetic_order": "ferromagnetic", "kind_of_order_is_decided_in_this_method": false}, "notes_on_the_results": {"notes": ["Within 1.5 eV of the Fermi level the density of states, per eV and atom and averaged over about 0.1 eV, is highest (1.75) at +1.05 eV. Within 1.5 eV of the Fermi level it is lowest (0.37) at the lower end of that range."]}, "run_times": {"this_property": ["Our DFT code, r²SCAN single point with density of states, 4 runs (12 atoms, 8×8×8 k-mesh, 15×15×15 k-mesh for the density of states, spin-polarised): 19 to 28 min each on 32 vCPUs (Intel Xeon), summing to 92 min.", "Our DFT code, r²SCAN single point with density of states, with its SCF unconverged, 2 runs (12 atoms, 8×8×8 k-mesh, 15×15×15 k-mesh for the density of states, spin-polarised): 16 min each on 16 vCPUs (AMD EPYC).", "Together these used 58 vCPU-hours.", "Of these, the runs added for the analysis of the shells (methods run: r²SCAN) used 30 vCPU-hours.", "Of these, the runs added for the analysis of the Fermi level (methods run: r²SCAN) used 28 vCPU-hours.", "A calculation may also rest on runs that weren't added for it."]}}